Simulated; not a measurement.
{"formula": "AgInSe2", "space_group": "I-42d", "property": "point defect", "of": {"defect": "N on Se's site"}, "method": {"name": "r²SCAN+rVV10 supercell at one k-point, searched from several starting structures in PBEsol, corrected for its size, and set against HSE06's band edges", "program": "VASP 6.6.1, with our DFT code for the band edges and the permittivity, and pydefect 0.10.1 for the correction", "known_error": "Twenty-four acceptors' levels were 0.26 eV from measured ones on average, and mostly too deep; formation energies were 0.5 eV off for Schottky and Frenkel pairs, nearly all in halides, and a like calculation of neutral oxygen vacancies was 0.8 eV off."}, "notes": ["N₂ is taken as no richer than at 1000 K and 1 bar, and all else is at 0 K.", "Only the nearest neighbours are listed, so longer bonds may be left out.", "The remaining notes are on the crystal's structure and ground state.", "r²SCAN+rVV10 puts Cu's and Ag's filled d levels too high, so such a compound's gap is typically 0.6 to 1.1 eV too narrow, and can close."], "caution": "Some of these results are doubtful; see the notes after them.", "structure": {"cell": {"a": 6.117, "c": 11.803}, "sites": [["Ag", "4a", 0, 0, 0], ["In", "4b", 0, 0, 0.5], ["Se", "8d", 0.2555, 0.25, 0.125]], "relaxed_in": "r²SCAN+rVV10", "starting_structure": "a measured one from the Crystallography Open Database"}, "values": {"host_band_gap_eV": 0.93, "stable_charges": [0, -1], "transition_levels": [{"charges": "0/-1", "above_valence_band_eV": 0.05, "below_conduction_band_eV": 0.88, "kind": "shallow acceptor"}], "formation_energy_with_fermi_level_at_valence_band_top_eV": {"0": 3.72, "-1": 3.77}, "formation_energy_with_fermi_level_in_mid_gap_eV": 3.3, "growth_for_these_energies": {"favours_the_defect": "most", "chemical_potentials_from_elements_at_0_K_eV": {"N": -1.03, "Se": -0.59}, "in_equilibrium_with": ["elemental Ag", "N₂ gas at 1000 K and 1 bar", "solid AgIn₃Se₅ (structure by analogy)"]}}, "ground_state": {"method": "r²SCAN+rVV10", "program": "our DFT code", "energy_above_hull_meV_per_atom": 0, "magnetic_order": "none"}, "notes_on_the_results": {"notes": ["Charges from +1 to −1 were calculated, in a supercell of 48 atoms whose images lie 11.3 Å apart. There, at one mean-value k-point, away from Γ, VASP relaxed six defect structures with PBEsol, and then, with r²SCAN+rVV10, the best at each charge that the defect held. A relaxation stops, often at its first step in the second functional, once it is predicted to gain under 4 meV more in the first or 8 meV in the second, and that gain is counted. One that runs out of steps may have up to 50 meV left. The size correction (after Kumagai and Oba) uses a static permittivity of 10.5 to 11.1 by axis, from our DFT code's perturbation theory with r²SCAN. That functional gives this crystal a direct gap of only 0.41 eV, so the permittivity is a rough one, from a coarse k-mesh that avoids the points of high symmetry.", "Aligned by the mean electrostatic potential, HSE06's valence-band top lies 0.35 eV below r²SCAN+rVV10's, and its conduction-band bottom 0.23 eV above r²SCAN+rVV10's, whose gap is 0.35 eV with the supercell's settings. Unless it is said below, a deep level stays put while those edges move, so its depth changes by that edge's shift.", "The level (0/−1) is shallow: no deeper state of its hole was found by a search that began in PBEsol, and a hydrogen-like model with a calculated band mass of 0.4 free-electron masses binds it by roughly 0.047 eV.", "At a charge of −1, it has 2 In at 2.09 Å and 2 Ag at 2.20 Å, where Se had 2 In at 2.60 Å and 2 Ag at 2.64 Å, and lies 0.3 Å off the site.", "With the Fermi level at the valence-band top, the formation energy is 4.16 eV at a charge of +1. By these runs that charge is never stable, and in a larger cell the defect may not keep it."]}, "run_times": {"this_property": ["Our DFT code, r²SCAN single point, 2 runs (8 atoms): 8 s (75 k-points) and 14 s (200 k-points) on 4 vCPUs.", "Our DFT code, r²SCAN single point with band energies, 3 runs (8 atoms, 5×5×5 k-mesh): from 10 s (bands at 3 k-points) to 20 s (bands at 70 k-points) on 4 vCPUs (AMD EPYC), summing to 40 s.", "Our DFT code, HSE06 single point, 2 runs (8 atoms, 75 k-points): 35 to 37 s each on 16 vCPUs (AMD EPYC).", "Our DFT code, r²SCAN DFPT permittivity and Born charges with their ground state (8 atoms, 75 k-points): 2.3 min on 16 vCPUs (AMD EPYC).", "Our DFT code, r²SCAN DFPT Γ-point phonons with their ground state (8 atoms, 75 k-points): 11 min on 16 vCPUs (AMD EPYC).", "pydefect, finite-size charge corrections, 7 runs: 2 to 3 s each on 4 vCPUs (AMD EPYC), summing to 17 s.", "Its runs, timed or not, include those on the perfect crystal, and any on an element, but not those behind its hull of competing phases."]}}